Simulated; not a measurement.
{"title": "A matched pair for the selective deposition of HfO₂: HfCp(OMe)₃, with no inhibitor, on oxidised Co and on SiO₂", "precursor": "HfCp(OMe)₃ [(cyclopentadienyl)trimethoxohafnium]", "series": ["Selective deposition: HfCp(OMe)₃ [(cyclopentadienyl)trimethoxohafnium], with no inhibitor, on two surfaces. The first is each member in turn, and the second is amorphous SiO₂ with 4.1 OH per nm²", "Selective deposition: each precursor, with no inhibitor, on two surfaces. The first is wurtzite CoO(0001) with 5.7 bridging OH per nm² (a model of cobalt's native oxide), and the second is amorphous SiO₂ with 4.1 OH per nm²"], "method": "Plane-wave PAW DFT, on periodic slabs. Learned potentials quenched any glass and proposed the poses and paths, and r²SCAN+rVV10 refined the lowest, so it gives the structures, bond lengths and charges. The other functionals' energies are single points on those structures, with hybrids only where the slab has a gap. A lower pose or path may exist, and only a few sorts of first reaction were searched.", "known_errors": "Such calculations failed our test of whether they predict a measured selectivity. A kinetic rule, which we fixed beforehand, turned their energies into a call of growth on one surface, on the other, or with no selectivity. It was right for 22 of 50 published cases (44%), where always saying “no selectivity” is right for 25. Of the 25 selective cases it got 6 and had 3 backwards, and it called 9 of the other 25 selective. Where all the functionals agreed it was right for 19 of 38. On 24 further cases it got 11, as does that same guess. This tests the slabs, the energies and that rule together, and says nothing of any one energy's accuracy. The simpler comparisons of rates that are given here weren't tested themselves, and neither they nor the methods' agreement should be read as a forecast of whether or where a film grows. Each surface is one small, ideal patch, which is taken to stay as it is. A rate is that of the most reactive site that was found, however scarce, so a face with few such sites can seem as reactive as one with many. Steps, grain boundaries, dirt, later reactions, the precursor's decomposition in the gas and the growth of nuclei are left out, so a ratio of first steps' rates isn't a film's selectivity. This method's transition states missed our check against measurements: r²SCAN+rVV10 put 18 of 19, mostly of small molecules on silicon and metals, lower against the gas than experiments do, and was off by 0.38 eV on average (76% of their mean size, or 3.7 decades in a rate at 250 °C), and rev-vdW-DF2 by 0.30 eV (59%). A second check judged r²SCAN+rVV10's mean errors by pass marks that we fixed beforehand. Its measurements are mostly of small molecules, and its desorptions mostly of weakly bound ones, near 200 K. The 55 free-energy barriers to desorption from metals were 22% off, mostly too high, which passes, but is no better than guessing one value for all (rev-vdW-DF2 was 30% off, mostly too low, and misses). Without Au and Ag r²SCAN+rVV10's error is 32%, which would miss. The 31 on bare oxides and graphite were 18% off, which passes (rev-vdW-DF2 was 29% off, and misses). The 20 prefactors of desorption were 1.5 decades off, mostly too high, which only just passes, but is no better than guessing one value for all. The 16 free-energy barriers to a first reaction on metals were 26% off, mostly too low, which misses (rev-vdW-DF2 was 26% off, mostly too low, and misses). The 14 free-energy barriers to a layer's decomposition on metals were 51% off, mostly too high, which misses, and is no better than guessing one value for all (rev-vdW-DF2 was 50% off, and misses). The worst was four times too high, in a perfect layer that left its fragments no free site, and 3 more layers gave no value. The 10 chances that a precursor reacts at a collision were 4.2 decades off, too high in 8, which misses, and is no better than guessing one value for all (rev-vdW-DF2 was 4.0 decades off, too high in 8, and misses). About half of those references are our estimates from the dose that saturates a face, whereas the calculation is for its best site. The 12 chances that H₂ or CH₄ reacts at a collision with a metal were 1.6 decades off, too high in 12, which passes (rev-vdW-DF2 was 1.0 decades off, too high in 10, and passes). The 43 full layers' densities were 27% off, which misses. On metals the outcome was right for 42 of 43 molecules that react on heating, and 18 of 27 that leave whole, which misses. Another 5 of its slowest cases hadn't ended. No rate was checked for a precursor of Mo, Ru or Hf, on a native oxide, or for any precursor on a layer. On the cobalt oxide, rev-vdW-DF2 and optB88-vdW nearly close the slab's gap (to 0.1 and 0.2 eV, against 0.9 in r²SCAN+rVV10 and 2.6 in HSE06-D3(BJ)), so their values there deserve less trust. For two layers' loss by heat they put the products 0.4 to 1.1 eV (18 to 36%) below r²SCAN+rVV10's, where HSE06-D3(BJ) put them 0.3 eV above. The SiO₂ slab isn't in its lowest form. The values here count from the slab as it was prepared, unless they say otherwise.", "definitions": "Energies are electronic ones, in eV, with no zero-point term. A binding energy, a top and a reaction energy count from the surface and the molecule apart, and are negative where they lie lower. A reaction's top is its highest saddle, or what stands in for one, and its products may lie higher still. Its barrier is that top above the whole molecule's bound state, as it's given. No barrier was searched between that state and the gas or a path's start, so the desorption barrier is taken as the binding's size. A reaction's values are those of the site where its path was followed, and its product may lie lower at another. A table of the fastest reaction's rates takes each method's own fastest at each temperature. A star marks what is bound to the surface, and ·H a molecule or ligand that has taken up a hydrogen.", "rates": {"about": "Rates are by transition-state theory, from each named method's energies on r²SCAN+rVV10's structures, with a value for each temperature. The spread is the range of the methods' logarithms. rev-vdW-DF2 and optB88-vdW are close kin, so their agreement shows little. Gases are ideal, with their translation, rigid rotation, symmetry number and spin. Calculated vibrations are r²SCAN+rVV10's harmonic ones, of the whole molecule and of the surface's light atoms that it engages. A small imaginary one counts as real, and any under 50 cm⁻¹ is raised to that. Estimated vibrations come from a rule of ours, which turns a gas's rigid motions into soft vibrations and is fitted to calculated ones, so their prefactors are only typical ones. On 919 calculated states, most of them outside that fit, it misses the free energy's thermal part by 12% on average (about 13-fold in a rate at 280 °C), and by far more with bulky ligands, so it's shifted to match a like calculated state where there is one. Every site is taken to cover 0.2 nm², to match the calculated one, to ignore its neighbours and to trap each molecule that strikes it while it's empty. Desorption follows from that by detailed balance. “At once” marks a constant over kT/h, about 10¹³ s⁻¹, where this theory fails and no spread is given. A reaction's rate is how fast an unreacted site is converted for good, if that were its only reaction. A product can fall back until its by-product leaves, or until a further step uses it up, which is assumed to take a second. Only the time that a site spends unreacted is counted, so a rate can exceed that step's. The rate includes the wait for a molecule, so it can't exceed the collisions, and methods that all reach that limit may still differ on the barrier. Tunnelling, other conformers and a weakly bound molecule's free gliding are left out, so the spread isn't the whole error. These are single steps on an ideal face, and not rates of growth.", "celsius": [150, 250, 350], "pressures_Pa": {"precursor": 10}}, "surfaces": {"oxidised Co": {"is": "wurtzite CoO(0001) with 5.7 bridging OH per nm² (a model of cobalt's native oxide)", "note": "A real native oxide is disordered, has the metal beneath it, and is closer to Co(OH)₂ and rock-salt CoO, whose Co has six bonds. Wurtzite stands in for those because a rock-salt slab had several orbital states within about 0.1 eV, between which repeated runs differed. No Hubbard U is applied to Co.", "slab's_band_edges_from_the_vacuum_eV": {"r²SCAN+rVV10": {"highest_filled": -4.19, "lowest_empty": -3.25}, "HSE06-D3(BJ)": {"highest_filled": -5.26, "lowest_empty": -2.65}}}, "SiO₂": {"is": "amorphous SiO₂ with 4.1 OH per nm²", "note": "This is one patch of 1.5 nm² of one glass, whose sites differ from each other and from other patches'. It has strained small rings, and hollows about 5 Å deep.", "slab's_band_edges_from_the_vacuum_eV": {"r²SCAN+rVV10": {"highest_filled": -8.15, "lowest_empty": -1.93}, "HSE06-D3(BJ)": {"highest_filled": -9.09, "lowest_empty": -1.75}}}}, "precursor_on_the_clean_surfaces": {"oxidised Co": {"cell": "1.40 nm², 120 atoms before the gas, 1×1 k-points and 540 eV", "doubts": ["Some of these results are doubtful; see the notes after them."], "whole_molecule": {"held_by": "1 bond between its Hf and the face's O and 3 bonds between its O and the face's Co", "shortest_distances_Å": {"its Hf to the face's O": 1.92, "its O to the face's Co": 2.01}, "its_most_stretched_bond": "Hf–O, by 17%", "bader_charge_of_the_bound_molecule_e": -0.11, "binding_energy_eV": {"r²SCAN+rVV10": -2.25, "rev-vdW-DF2": -1.89, "optB88-vdW": -2.2, "HSE06-D3(BJ)": -2.04, "spread": "0.36 eV (16%)"}, "vibrations": "calculated", "desorption": {"log10_prefactor_per_second_at_250_C": 23.6, "log10_rate_constant_per_second": {"r²SCAN+rVV10": [-2.0, 2.9, 6.2], "rev-vdW-DF2": [2.3, 6.4, 9.2], "optB88-vdW": [-1.4, 3.4, 6.6], "HSE06-D3(BJ)": [0.5, 5.0, 7.9], "spread": [4.3, 3.5, 3.0]}}}, "fastest_reaction_by_r²SCAN+rVV10_at_250_C": {"equation": "O–H* + HfCp(OMe)₃ → O–Hf(C₅H₅)(OMe)₂* + MeOH", "sort": "exchange of its OMe with the face's O–H", "lengths_at_its_top_Å": {"O–H, parting": 1.23, "H–O, forming": 1.18, "Hf–O, forming": 2.17}, "barrier_eV": {"r²SCAN+rVV10": 0.36, "rev-vdW-DF2": 0.52, "optB88-vdW": 0.51, "HSE06-D3(BJ)": 0.35, "spread": "0.17 eV (47%)"}, "top_eV": {"r²SCAN+rVV10": -1.89, "rev-vdW-DF2": -1.37, "optB88-vdW": -1.69, "HSE06-D3(BJ)": -1.69, "spread": "0.52 eV (28%)"}, "vibrations": "calculated", "log10_prefactor_per_second_at_250_C": 14.4}, "log10_rate_of_the_fastest_reaction_per_site_per_second": {"r²SCAN+rVV10": [4.1, 4.1, 4.1], "rev-vdW-DF2": [4.1, 4.1, 4.1], "optB88-vdW": [4.1, 4.1, 4.1], "HSE06-D3(BJ)": [4.1, 4.1, 4.1], "spread": [0.0, 0.0, 0.0]}, "other_reactions": [{"equation": "HfCp(OMe)₃ → Hf(C₅H₅)(OMe)₂* + OMe*", "doubts": ["Some of these results are doubtful; see the notes after them."], "r²SCAN+rVV10": {"top_eV": -1.76, "reaction_energy_eV": -2.26}, "notes_on_the_results": {"doubts": ["At 250 °C its product mostly falls back.", "Its saddle is very loose, or another motion's.", "Its reaction energy is that of a lower form of the product, to which no way was calculated."]}}, {"equation": "O–H* + HfCp(OMe)₃ → O–Hf(OMe)₃* + CpH", "r²SCAN+rVV10": {"top_eV": -1.55}}], "notes_on_the_results": {"doubts": ["The face has rearranged under the bound molecule, in that 4 of its Co–O and 1 of its O–H bonds parted. The binding includes that, and no barrier to it was searched for."]}}, "SiO₂": {"cell": "1.45 nm², 101 atoms before the gas, 1×1 k-points and 540 eV", "whole_molecule": {"held_by": "2 hydrogen bonds between its O and the face's H", "shortest_distances_Å": {"its O to the face's H": 1.59}, "its_most_stretched_bond": "Hf–O, by 3%", "bader_charge_of_the_bound_molecule_e": 0.09, "binding_energy_eV": {"r²SCAN+rVV10": -1.45, "rev-vdW-DF2": -1.36, "optB88-vdW": -1.67, "HSE06-D3(BJ)": -1.58, "ωB97M-V": -1.44, "spread": "0.31 eV (21%)"}, "vibrations": "calculated", "desorption": {"log10_prefactor_per_second_at_250_C": 22.1, "log10_rate_constant_per_second": {"r²SCAN+rVV10": [6.0, 9.1, 11.1], "rev-vdW-DF2": [7.1, 10.0, 11.9], "optB88-vdW": [3.4, 7.0, 9.4], "HSE06-D3(BJ)": [4.4, 7.8, 10.1], "ωB97M-V": [6.1, 9.2, 11.2], "spread": [3.7, 3.0, 2.5]}}}, "fastest_reaction_by_r²SCAN+rVV10_at_250_C": {"equation": "O–H* + HfCp(OMe)₃ → O–Hf(C₅H₅)(OMe)₂* + MeOH", "sort": "exchange of its OMe with the face's O–H", "lengths_at_its_top_Å": {"O–H, parting": 1.1, "H–O, forming": 1.33, "Hf–O, forming": 2.29}, "barrier_eV": {"r²SCAN+rVV10": 0.31, "rev-vdW-DF2": 0.36, "optB88-vdW": 0.4, "HSE06-D3(BJ)": 0.41, "ωB97M-V": 0.37, "spread": "0.10 eV (32%)"}, "top_eV": {"r²SCAN+rVV10": -1.14, "rev-vdW-DF2": -1.0, "optB88-vdW": -1.27, "HSE06-D3(BJ)": -1.17, "ωB97M-V": -1.08, "spread": "0.27 eV (24%)"}, "vibrations": "calculated", "log10_prefactor_per_second_at_250_C": 12.6}, "log10_rate_of_the_fastest_reaction_per_site_per_second": {"r²SCAN+rVV10": [4.1, 4.1, 3.5], "rev-vdW-DF2": [4.1, 3.8, 2.5], "optB88-vdW": [4.1, 4.1, 4.0], "HSE06-D3(BJ)": [4.1, 4.1, 3.7], "ωB97M-V": [4.1, 4.0, 3.1], "spread": [0.0, 0.3, 1.5]}, "other_reactions": [{"equation": "O–H* + HfCp(OMe)₃ → O–Hf(OMe)₃* + CpH", "r²SCAN+rVV10": {"top_eV": -0.41}}]}}, "comparison": {"about": "These are calculated steps on ideal slabs, and no forecast of whether or where a film grows, even where the methods agree. A rule that we built on such steps called 22 of 50 published cases of selective deposition rightly (44%), where always saying “no selectivity” gets 25. What follows comes from the same states as the rates above. The precursor's uptake is how often an empty site gains it for at least a second. Where the bound molecule stays that long, every collision is assumed to count, less any that a calculated saddle before that state turns back. Otherwise it's the collisions times the chance of its likeliest reaction that leaves its central atom there. It has a range where a product can fall back or carry that atom off, or where the whole molecule, if it ignored its neighbours, would fill most sites but leaves within a second, as the further step that uses that state up takes a second or no time. Where r²SCAN+rVV10 has a by-product leave within that second, its calculated exit is the further step, and gives no range.", "log10_of_the_precursor's_uptake_on_oxidised Co_over_that_on_SiO₂": {"r²SCAN+rVV10": [0.0, 0.0, 0.6], "rev-vdW-DF2": [0.0, 0.3, 1.6], "optB88-vdW": [0.0, 0.0, 0.1], "HSE06-D3(BJ)": [0.0, 0.0, 0.4], "spread": [0.0, 0.3, 1.5]}, "at_250_C": "By r²SCAN+rVV10, on oxidised Co the precursor is taken up by reacting (O–H* + HfCp(OMe)₃ → O–Hf(C₅H₅)(OMe)₂* + MeOH), at about 10^4 s⁻¹. On SiO₂ the precursor is taken up by reacting (O–H* + HfCp(OMe)₃ → O–Hf(C₅H₅)(OMe)₂* + MeOH), at about 10^4 s⁻¹. Its calculated uptake is within tenfold on the two by all 4 methods. It's over 1 s⁻¹ on both by all 4 methods."}, "run_times": {"about": "Measured hours of all the calculations that this pair draws on, most of which other records share. A card is a GPU.", "programs": ["dft", "dft", "PET-MAD-S 1.6.0", "PET-OMat-S 1.0.0", "simple-dftd3 1.7"], "r²SCAN+rVV10": {"core_hours": 1059.76, "card_hours": 0.33}, "rev-vdW-DF2": {"core_hours": 34.33}, "optB88-vdW": {"core_hours": 26.03}, "HSE06-D3(BJ)": {"core_hours": 99.46, "card_hours": 0.08}, "ωB97M-V": {"core_hours": 0.8, "card_hours": 0.14}, "searches, and other runs": {"core_hours": 214.44, "card_hours": 0.19}}}